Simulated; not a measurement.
{"subject": "A step of wet etching: the Ga–N bond of Ga(NH₂)₂(NH₃)–NHGa(NH₂)₂(NH₃), attacked in water by HF, with 3 further water molecules", "context": "The cluster is a free molecule that stands for one site of GaN, with no lattice to hold it. A metal starts with at most four neighbours here, fewer than it has in many solids, and so may react far more easily than its film. Its levels include its uptake of water, which is taken to be fast, so they aren't like for like with a nonmetal's. It can take up only the case's own few waters, which it shares with any second metal, so it may still have too few. The etchant is met in dilute HF. Clusters and etchants are crossed systematically, so this needn't be a workable etch, and one step's rate isn't a film's etch rate.", "cluster_smiles": "[NH2][Ga]([NH2])(<-[NH3])[NH:2][Ga:1]([NH2])([NH2])<-[NH3]", "etchant_smiles": "[FH:3]", "numbered_atoms": "1 is the centre, 2 leaves it, and 3 or an atom like it attacks. Protons on N, O, S and halogens are free to move, so the names are of the starting forms.", "total_charge": 0, "method": {"search": "A learned potential (OrbMol-v2), with a correction for the solvent that we fitted to DFT, searched at random for the complexes, intermediates and saddles, with protons passing directly or by way of the other molecules. It kept only paths on which the named etchant breaks the named bond, though a water may bind the centre too, and which leave the cluster's other bonds whole. So an attack by another of the molecules, on another bond or on a capping group may be faster. It also left out structures with a further bridge to a metal, which can be much lower. Most of that search ran on a quicker network that we taught to copy the potential, which then refined the lowest. A second search tried more of the waters on each metal, and other ways of sharing them and their protons, at the minima and saddles of the likelier paths, and a third did so again at those that then seemed to decide the barrier. DFT converged those that seemed clearly lower, and ωB97M-V chose among them. B3LYP-D4 binds each of a metal's ligands about 10 kJ/mol more weakly than ωB97M-V. That, and its liking for H₃O⁺, were then allowed for in choosing those forms, the paths and the side wells. All structures are closed shells, so no path by way of radicals, or of the solid's own electrons and holes, was searched.", "structures_and_vibrations": "B3LYP-D4 in PySCF, in a C-PCM continuum of water with SMD's radii (but at least 2 Å for metals), then converged the lowest candidates, followed each saddle downhill to both its ends by relaxations in short steps, and gave the vibrations, by differences of its forces. Its basis is def2-SVP on H to F, and def2-TZVP on heavier atoms without the main groups' f functions, with diffuse functions on N, chalcogens and halogens. Every structure, vibration and energy here is from DFT or beyond. ", "energies": "Final energies are single points by PySCF, in the def2-TZVPD basis with density fitting, in SMD's continuum of water at 25 °C, with SMD18's radii for Br and I and at least 2 Å for each metal. Elements past Kr have def2's scalar-relativistic core potentials, and there is no other relativity, no spin–orbit coupling and no counterpoise correction. The second continuum is C-PCM, with 1.2 times the van der Waals radii (1.32 Å for H, and at least 2.4 Å for metals) and no surface tensions. The values in a vacuum are on the same structures. There most ions with two or more negative charges don't bind their last electrons, which only the basis holds in. CCSD(T) is a composite estimate of its basis limit in a vacuum, with ωB97M-V's solvation energy added: Hartree–Fock in quadruple zeta, MP2's correlation extrapolated from triple and quadruple zeta (both by PySCF), and Psi4's DLPNO-CCSD(T) less its local MP2 in triple zeta, with its normal cut-offs, but for a tight one on pairs and looser ones on triples. The bases are jun-cc-pV(n+d)Z for H, B to F and Al to Cl, cc-pwCVnZ for the d block, and aug-cc-pwCVnZ less its highest diffuse shell for the heavier p block, with core potentials from Cu on. The d block's outer cores and the heavier p block's d shells are correlated, and other cores are frozen. On 14 small reactions of ours, the local approximation was 0.014 eV (0.6% of their mean size) from canonical CCSD(T) on average, and at most 0.04 eV (3%), and bound every complex a little too weakly.", "charges_and_bond_orders": "Charges, Wiberg's bond orders (both in intrinsic atomic orbitals) and frontier levels are ωB97M-V's in SMD. Atoms are numbered by their lines in that point's own structure, and angles are in degrees.", "free_energies": "A free energy adds to each method's energy the zero-point and thermal terms of a rigid rotor and harmonic oscillator, with Grimme's free-rotor entropy for soft modes, at 1 mol/L. Each state is the lowest arrangement that was found for it, with no symmetry number or entropy of conformers, so values are for one bond. Changes of conformer and of hydrogen bonds, the moves of protons away from an intermediate's centre or within the reactants' and products' complexes, and a metal's uptake of water are all taken to be fast.", "barriers_and_rates": "The barrier is the largest rise in free energy along the path, from the separate reactants, their complex, or any intermediate that is reached before that rise's top. B3LYP-D4, with estimated thermal terms, judges which minima off the path are so reached. But where such a minimum seemed deep enough to raise the barrier, and its way in lay within about 30 kJ/mol of that top, ωB97M-V at 25 °C settles it for all methods. Every method's barrier is along the path that is lowest by ωB97M-V, which needn't be its own lowest. Rates are Eyring's, with no tunnelling or recrossing. The continuum is that of pure water at 25 °C at every temperature, which is a rough stand-in for a hot or concentrated bath, and its own entropy is counted in the energy. Bringing molecules together costs a gas's entropy here, so a barrier from the separate reactants probably grows too fast with temperature, by roughly 15 kJ/mol in 100 K, and these rates give no reliable activation energy."}, "known_errors": "These calculations missed their check against measurements, in every method. On 31 measured rates of molecules in water, ωB97M-V's barriers are 13 kJ/mol (17%) off on average, which is over a hundredfold in rate. It orders 49 of 53 clearly different pairs of molecules' rates rightly, but its differences are about as far off as the measured ones are large. Against 19 etch rates of Si, Ge and their compounds, each taken as one site's barrier, it's 27 kJ/mol (30%) off, and orders only 16 of 21 clear pairs rightly, so it doesn't predict selectivities. Its 22 activation energies are 30 kJ/mol (51%) too low on average. No molecule tested an oxidation, fluoride's attack on Si, or any bond of Si or Ge but Si–O, and nothing tested HfO₂, ZrO₂, a low-k film or any III–V compound but AlN. For metals, ωB97M-V's barriers are 15 kJ/mol (29%) too low on average for eight exchanges on dissolved Al and Ga. Against nine etch rates of metals' oxides they are 44 (54%) too low, and order only 8 of 14 clear pairs rightly. In our own tests, three new searches in place of the one, with an earlier and less thorough way of following them up, moved 102 barriers by 4 kJ/mol (6%) on average, 13 of them by over 10, and by at most 26. Converging and vibrating the structures again in a triple-zeta basis on every atom moved 21 smaller cases' barriers by 1.2 kJ/mol (1.4%) on average, and by at most 4. The forces leave out the grid's response. Adding it, on a finer grid, moved 34 structures' free energies by 0.3 kJ/mol on average (0.4% of a typical barrier), and by at most 3.", "separate_reactants": {"about": "The zero of every level is the cluster alone at 1 mol/L, and the etchant together with its waters at 1 mol/L, each in the continuum. The cluster's form has NH₂(Ga) and NH₂(Ga)(Ga) in place of the named form's NH(Ga)(Ga) and NH₃(Ga), since none was found that is clearly lower by ωB97M-V. Its metal has taken up no more water there, so the other levels include any that it then binds.", "cluster": {"centre": "Ga6", "centre's_charge": 1.19, "centre's_neighbours": [{"atoms": "Ga6–N5", "group": "NH₂(Ga), which leaves", "length_ang": 2.028, "bond_order": 0.47, "charge": -0.95, "hydrogen_bonds_accepted": 0}, {"atoms": "Ga6–N7", "group": "NH₂", "length_ang": 1.913, "bond_order": 0.76, "charge": -1.05, "hydrogen_bonds_accepted": 0, "angle_from_the_leaving_atom": 103}, {"atoms": "Ga6–N8", "group": "NH₂", "length_ang": 1.934, "bond_order": 0.66, "charge": -1.02, "hydrogen_bonds_accepted": 1, "angle_from_the_leaving_atom": 101}, {"atoms": "Ga6–N9", "group": "NH₂", "length_ang": 1.904, "bond_order": 0.76, "charge": -1.05, "hydrogen_bonds_accepted": 0, "angle_from_the_leaving_atom": 113}], "highest_filled_eV": -8.627, "lowest_empty_eV": 0.492}, "etchant_with_its_waters": {"molecules": "HF + 3 H₂O", "highest_filled_eV": -11.694}}, "mechanism": "binding first: the metal takes a new group, beside its waters or in place of one, and the bond breaks afterwards", "lowest_path_found": [{"point": "the reactants' complex", "molecules": "Ga₂H₂₂N₇O₃⁺ + F⁻", "free_energy_at_25_C_kJ_per_mol": {"ωB97M-V": -172.1, "PBE0-D3(BJ)": -157.7, "r²SCAN-D4": -180.8, "LC-ωPBE-D3(BJ)": -167.6, "ωB97M-V in C-PCM": -149.6}, "energy_without_thermal_terms_by_ωB97M-V_kJ_per_mol": -262.5, "centre": "Ga6", "centre's_charge": 1.21, "centre's_neighbours": [{"atoms": "Ga6–N5", "group": "NH₂(Ga), which leaves", "length_ang": 1.983, "bond_order": 0.54, "charge": -0.93, "hydrogen_bonds_accepted": 0}, {"atoms": "Ga6–N7", "group": "NH₃", "length_ang": 2.158, "bond_order": 0.38, "charge": -0.79, "hydrogen_bonds_accepted": 0, "angle_from_the_leaving_atom": 90}, {"atoms": "Ga6–N8", "group": "NH₂", "length_ang": 1.915, "bond_order": 0.7, "charge": -1.03, "hydrogen_bonds_accepted": 1, "angle_from_the_leaving_atom": 120}, {"atoms": "Ga6–N9", "group": "NH₃", "length_ang": 2.195, "bond_order": 0.36, "charge": -0.79, "hydrogen_bonds_accepted": 0, "angle_from_the_leaving_atom": 87}, {"atoms": "Ga6–O12", "group": "OH", "length_ang": 1.899, "bond_order": 0.64, "charge": -0.96, "hydrogen_bonds_accepted": 0, "angle_from_the_leaving_atom": 116}], "imaginary_modes_counted_as_real_per_cm": ["19i"]}, {"point": "saddle 1", "what": "Between the two ends of its descents, Ga6–F10 forms.", "unstable_mode_per_cm": "105i", "that_mode_mostly_changes": ["Ga6–F10"], "free_energy_at_25_C_kJ_per_mol": {"ωB97M-V": -129.1, "PBE0-D3(BJ)": -104.4, "r²SCAN-D4": -137.3, "LC-ωPBE-D3(BJ)": -117.7, "ωB97M-V in C-PCM": -96.9}, "energy_without_thermal_terms_by_ωB97M-V_kJ_per_mol": -221.3, "centre": "Ga6", "centre's_charge": 1.2, "centre's_neighbours": [{"atoms": "Ga6–N5", "group": "NH₂(Ga), which leaves", "length_ang": 2.041, "bond_order": 0.5, "charge": -0.92, "hydrogen_bonds_accepted": 0}, {"atoms": "Ga6–N7", "group": "NH₂", "length_ang": 1.942, "bond_order": 0.69, "charge": -1.07, "hydrogen_bonds_accepted": 0, "angle_from_the_leaving_atom": 100}, {"atoms": "Ga6–N8", "group": "NH₃", "length_ang": 2.179, "bond_order": 0.34, "charge": -0.77, "hydrogen_bonds_accepted": 0, "angle_from_the_leaving_atom": 89}, {"atoms": "Ga6–N9", "group": "NH₃", "length_ang": 2.144, "bond_order": 0.36, "charge": -0.78, "hydrogen_bonds_accepted": 0, "angle_from_the_leaving_atom": 85}, {"atoms": "Ga6–F10", "group": "F", "length_ang": 2.488, "bond_order": 0.17, "charge": -0.73, "hydrogen_bonds_accepted": 2, "angle_from_the_leaving_atom": 87}, {"atoms": "Ga6–O12", "group": "OH", "length_ang": 1.936, "bond_order": 0.57, "charge": -1.0, "hydrogen_bonds_accepted": 0, "angle_from_the_leaving_atom": 161}]}, {"point": "intermediate 1", "what": "an intermediate with the bond whole, and a new group other than water on the metal", "molecules": "Ga₂H₂₂N₇O₃F", "free_energy_at_25_C_kJ_per_mol": {"ωB97M-V": -150.4, "PBE0-D3(BJ)": -126.1, "r²SCAN-D4": -158.7, "LC-ωPBE-D3(BJ)": -137.4, "ωB97M-V in C-PCM": -123.2}, "energy_without_thermal_terms_by_ωB97M-V_kJ_per_mol": -231.9, "centre": "Ga6", "centre's_charge": 1.21, "centre's_neighbours": [{"atoms": "Ga6–N5", "group": "NH₂(Ga), which leaves", "length_ang": 2.065, "bond_order": 0.47, "charge": -0.92, "hydrogen_bonds_accepted": 0}, {"atoms": "Ga6–N7", "group": "NH₃", "length_ang": 2.237, "bond_order": 0.32, "charge": -0.76, "hydrogen_bonds_accepted": 0, "angle_from_the_leaving_atom": 168}, {"atoms": "Ga6–N8", "group": "NH₂", "length_ang": 1.981, "bond_order": 0.59, "charge": -1.03, "hydrogen_bonds_accepted": 1, "angle_from_the_leaving_atom": 100}, {"atoms": "Ga6–N9", "group": "NH₃", "length_ang": 2.213, "bond_order": 0.34, "charge": -0.77, "hydrogen_bonds_accepted": 0, "angle_from_the_leaving_atom": 89}, {"atoms": "Ga6–F10", "group": "F", "length_ang": 1.989, "bond_order": 0.41, "charge": -0.72, "hydrogen_bonds_accepted": 0, "angle_from_the_leaving_atom": 88}, {"atoms": "Ga6–O12", "group": "OH", "length_ang": 1.976, "bond_order": 0.51, "charge": -0.96, "hydrogen_bonds_accepted": 1, "angle_from_the_leaving_atom": 95}]}, {"point": "saddle 2", "what": "Between the two ends of its descents, Ga6–N5 breaks.", "unstable_mode_per_cm": "89i", "that_mode_mostly_changes": ["N5–Ga6"], "free_energy_at_25_C_kJ_per_mol": {"ωB97M-V": -113.0, "PBE0-D3(BJ)": -86.8, "r²SCAN-D4": -119.5, "LC-ωPBE-D3(BJ)": -97.0, "ωB97M-V in C-PCM": -84.0}, "energy_without_thermal_terms_by_ωB97M-V_kJ_per_mol": -191.9, "centre": "Ga6", "centre's_charge": 1.25, "centre's_neighbours": [{"atoms": "Ga6–N5", "group": "NH₂(Ga), which leaves", "length_ang": 2.999, "bond_order": 0.11, "charge": -1.0, "hydrogen_bonds_accepted": 0}, {"atoms": "Ga6–N7", "group": "NH₂", "length_ang": 1.923, "bond_order": 0.68, "charge": -1.01, "hydrogen_bonds_accepted": 1, "angle_from_the_leaving_atom": 76}, {"atoms": "Ga6–N8", "group": "NH₃", "length_ang": 2.147, "bond_order": 0.36, "charge": -0.78, "hydrogen_bonds_accepted": 0, "angle_from_the_leaving_atom": 74}, {"atoms": "Ga6–N9", "group": "NH₃", "length_ang": 2.047, "bond_order": 0.44, "charge": -0.76, "hydrogen_bonds_accepted": 0, "angle_from_the_leaving_atom": 68}, {"atoms": "Ga6–F10", "group": "F", "length_ang": 1.987, "bond_order": 0.4, "charge": -0.69, "hydrogen_bonds_accepted": 1, "angle_from_the_leaving_atom": 101}, {"atoms": "Ga6–O12", "group": "OH", "length_ang": 1.911, "bond_order": 0.61, "charge": -0.98, "hydrogen_bonds_accepted": 0, "angle_from_the_leaving_atom": 162}], "other_imaginary_modes_counted_as_real_per_cm": ["5i"]}, {"point": "the products' complex", "molecules": "GaH₁₁N₃O₂F + GaH₁₁N₄O", "free_energy_at_25_C_kJ_per_mol": {"ωB97M-V": -162.1, "PBE0-D3(BJ)": -142.8, "r²SCAN-D4": -171.4, "LC-ωPBE-D3(BJ)": -152.3, "ωB97M-V in C-PCM": -135.3}, "energy_without_thermal_terms_by_ωB97M-V_kJ_per_mol": -242.2, "centre": "Ga6", "centre's_charge": 1.25, "centre's_neighbours": [{"atoms": "Ga6–N5", "group": "NH₃(Ga), which leaves", "length_ang": 6.181, "bond_order": 0, "charge": -0.78, "hydrogen_bonds_accepted": 0}, {"atoms": "Ga6–N7", "group": "NH₃", "length_ang": 2.118, "bond_order": 0.39, "charge": -0.78, "hydrogen_bonds_accepted": 0}, {"atoms": "Ga6–N8", "group": "NH₃", "length_ang": 2.109, "bond_order": 0.39, "charge": -0.78, "hydrogen_bonds_accepted": 0}, {"atoms": "Ga6–N9", "group": "NH₃", "length_ang": 2.162, "bond_order": 0.35, "charge": -0.77, "hydrogen_bonds_accepted": 0}, {"atoms": "Ga6–F10", "group": "F", "length_ang": 1.972, "bond_order": 0.4, "charge": -0.68, "hydrogen_bonds_accepted": 1}, {"atoms": "Ga6–O12", "group": "OH", "length_ang": 1.953, "bond_order": 0.54, "charge": -1.01, "hydrogen_bonds_accepted": 0}, {"atoms": "Ga6–O13", "group": "OH", "length_ang": 1.955, "bond_order": 0.55, "charge": -1.0, "hydrogen_bonds_accepted": 0}]}], "barrier": {"at_25_C_kJ_per_mol": {"ωB97M-V": 59.1, "PBE0-D3(BJ)": 70.9, "r²SCAN-D4": 61.3, "LC-ωPBE-D3(BJ)": 70.5, "ωB97M-V in C-PCM": 65.6}, "range_over_the_methods_kJ_per_mol": 11.8, "that_range_as_percent_of_ωB97M-V's_barrier": 20, "by_ωB97M-V_it_runs": "from the reactants' complex to saddle 2", "its_parts_by_ωB97M-V_kJ_per_mol": {"energy_in_a_vacuum": 117.9, "the_continuum": -47.3, "zero_point_energy": -7.4, "thermal_enthalpy": 1.8, "minus_T_times_entropy": -5.8}, "the_same_rise_by_the_structures'_B3LYP-D4_kJ_per_mol": 73.6}, "rates": [{"celsius": 25, "barrier_by_ωB97M-V_kJ_per_mol": 59.1, "log10_of_the_rate_per_second_with_1_mol_per_L_of_etchant": {"ωB97M-V": 2.4, "PBE0-D3(BJ)": 0.4, "r²SCAN-D4": 2.1, "LC-ωPBE-D3(BJ)": 0.4, "ωB97M-V in C-PCM": 1.3}}, {"celsius": 80, "barrier_by_ωB97M-V_kJ_per_mol": 58.4, "log10_of_the_rate_per_second_with_1_mol_per_L_of_etchant": {"ωB97M-V": 4.2, "PBE0-D3(BJ)": 2.5, "r²SCAN-D4": 3.9, "LC-ωPBE-D3(BJ)": 2.5, "ωB97M-V in C-PCM": 3.3}}], "another_path": {"mechanism": "binding first: the metal takes a new group, beside its waters or in place of one, and the bond breaks afterwards", "points": ["the reactants' complex", "saddle 1", "intermediate 1", {"point": "saddle 3", "what": "Between the two ends of its descents, H34 moves from O13 to N8.", "unstable_mode_per_cm": "1085i", "that_mode_mostly_changes": ["O13–H34", "N8–H34"], "free_energy_at_25_C_kJ_per_mol": {"ωB97M-V": -105.4, "PBE0-D3(BJ)": -104.8, "r²SCAN-D4": -124.3, "LC-ωPBE-D3(BJ)": -107.3, "ωB97M-V in C-PCM": -80.8}, "energy_without_thermal_terms_by_ωB97M-V_kJ_per_mol": -182.5, "centre": "Ga6", "centre's_charge": 1.24, "centre's_neighbours": [{"atoms": "Ga6–N5", "group": "NH₂(Ga), which leaves", "length_ang": 2.093, "bond_order": 0.43, "charge": -0.93, "hydrogen_bonds_accepted": 0}, {"atoms": "Ga6–N7", "group": "NH₃", "length_ang": 2.174, "bond_order": 0.36, "charge": -0.77, "hydrogen_bonds_accepted": 0, "angle_from_the_leaving_atom": 88}, {"atoms": "Ga6–N8", "group": "NH₃", "length_ang": 2.022, "bond_order": 0.52, "charge": -0.88, "hydrogen_bonds_accepted": 0, "angle_from_the_leaving_atom": 93}, {"atoms": "Ga6–N9", "group": "NH₃", "length_ang": 2.165, "bond_order": 0.36, "charge": -0.76, "hydrogen_bonds_accepted": 0, "angle_from_the_leaving_atom": 88}, {"atoms": "Ga6–F10", "group": "F", "length_ang": 1.957, "bond_order": 0.44, "charge": -0.71, "hydrogen_bonds_accepted": 0, "angle_from_the_leaving_atom": 171}, {"atoms": "Ga6–O12", "group": "OH", "length_ang": 1.974, "bond_order": 0.49, "charge": -0.88, "hydrogen_bonds_accepted": 2, "angle_from_the_leaving_atom": 94}], "other_changing_bonds": [{"atoms": "N8–H34", "length_ang": 1.27, "bond_order": 0.47}, {"atoms": "O13–H34", "length_ang": 1.253, "bond_order": 0.4}]}, {"point": "intermediate 2", "what": "an intermediate with the bond whole, and a new group other than water on the metal", "molecules": "Ga₂H₂₁N₇O₂F⁺ + OH⁻", "free_energy_at_25_C_kJ_per_mol": {"ωB97M-V": -154.9, "PBE0-D3(BJ)": -141.3, "r²SCAN-D4": -165.1, "LC-ωPBE-D3(BJ)": -149.0, "ωB97M-V in C-PCM": -135.3}, "energy_without_thermal_terms_by_ωB97M-V_kJ_per_mol": -242.0, "centre": "Ga6", "centre's_charge": 1.25, "centre's_neighbours": [{"atoms": "Ga6–N5", "group": "NH₂(Ga), which leaves", "length_ang": 2.075, "bond_order": 0.44, "charge": -0.94, "hydrogen_bonds_accepted": 0}, {"atoms": "Ga6–N7", "group": "NH₃", "length_ang": 2.084, "bond_order": 0.42, "charge": -0.8, "hydrogen_bonds_accepted": 0, "angle_from_the_leaving_atom": 94}, {"atoms": "Ga6–N8", "group": "NH₃", "length_ang": 2.134, "bond_order": 0.39, "charge": -0.79, "hydrogen_bonds_accepted": 0, "angle_from_the_leaving_atom": 90}, {"atoms": "Ga6–N9", "group": "NH₃", "length_ang": 2.168, "bond_order": 0.36, "charge": -0.77, "hydrogen_bonds_accepted": 0, "angle_from_the_leaving_atom": 90}, {"atoms": "Ga6–F10", "group": "F", "length_ang": 1.955, "bond_order": 0.44, "charge": -0.71, "hydrogen_bonds_accepted": 0, "angle_from_the_leaving_atom": 175}, {"atoms": "Ga6–O12", "group": "OH", "length_ang": 1.952, "bond_order": 0.54, "charge": -0.96, "hydrogen_bonds_accepted": 1, "angle_from_the_leaving_atom": 91}]}, {"point": "saddle 4", "what": "Between the two ends of its descents, Ga6–N5 breaks.", "unstable_mode_per_cm": "119i", "that_mode_mostly_changes": ["N5–Ga6"], "free_energy_at_25_C_kJ_per_mol": {"ωB97M-V": -101.5, "PBE0-D3(BJ)": -91.9, "r²SCAN-D4": -113.8, "LC-ωPBE-D3(BJ)": -96.4, "ωB97M-V in C-PCM": -79.6}, "energy_without_thermal_terms_by_ωB97M-V_kJ_per_mol": -187.1, "centre": "Ga6", "centre's_charge": 1.3, "centre's_neighbours": [{"atoms": "Ga6–N5", "group": "NH₂(Ga), which leaves", "length_ang": 3.158, "bond_order": 0.08, "charge": -1.01, "hydrogen_bonds_accepted": 1}, {"atoms": "Ga6–N7", "group": "NH₃", "length_ang": 2.01, "bond_order": 0.49, "charge": -0.81, "hydrogen_bonds_accepted": 0, "angle_from_the_leaving_atom": 80}, {"atoms": "Ga6–N8", "group": "NH₃", "length_ang": 2.1, "bond_order": 0.42, "charge": -0.8, "hydrogen_bonds_accepted": 0, "angle_from_the_leaving_atom": 77}, {"atoms": "Ga6–N9", "group": "NH₃", "length_ang": 2.04, "bond_order": 0.43, "charge": -0.78, "hydrogen_bonds_accepted": 0, "angle_from_the_leaving_atom": 64}, {"atoms": "Ga6–F10", "group": "F", "length_ang": 1.937, "bond_order": 0.44, "charge": -0.68, "hydrogen_bonds_accepted": 1, "angle_from_the_leaving_atom": 88}, {"atoms": "Ga6–O12", "group": "OH", "length_ang": 1.876, "bond_order": 0.66, "charge": -0.95, "hydrogen_bonds_accepted": 0, "angle_from_the_leaving_atom": 169}]}, "the products' complex"], "barrier_at_25_C_kJ_per_mol": {"ωB97M-V": 70.6, "PBE0-D3(BJ)": 65.9, "r²SCAN-D4": 66.9, "LC-ωPBE-D3(BJ)": 71.1, "ωB97M-V in C-PCM": 70.0}}, "ways_into_side_wells": [{"from": "the reactants' complex", "to": "intermediate 2", "point": "saddle 5", "what": "Between the two ends of its descents, Ga6–F10 forms.", "unstable_mode_per_cm": "84i", "that_mode_mostly_changes": ["Ga6–F10"], "free_energy_at_25_C_kJ_per_mol": {"ωB97M-V": -106.7, "PBE0-D3(BJ)": -93.7, "r²SCAN-D4": -118.0, "LC-ωPBE-D3(BJ)": -103.3, "ωB97M-V in C-PCM": -76.3}, "energy_without_thermal_terms_by_ωB97M-V_kJ_per_mol": -201.3, "centre": "Ga6", "centre's_charge": 1.25, "centre's_neighbours": [{"atoms": "Ga6–N5", "group": "NH₂(Ga), which leaves", "length_ang": 2.034, "bond_order": 0.5, "charge": -0.94, "hydrogen_bonds_accepted": 0}, {"atoms": "Ga6–N7", "group": "NH₃", "length_ang": 2.096, "bond_order": 0.41, "charge": -0.76, "hydrogen_bonds_accepted": 0, "angle_from_the_leaving_atom": 91}, {"atoms": "Ga6–N8", "group": "NH₃", "length_ang": 2.089, "bond_order": 0.42, "charge": -0.78, "hydrogen_bonds_accepted": 0, "angle_from_the_leaving_atom": 157}, {"atoms": "Ga6–N9", "group": "NH₃", "length_ang": 2.056, "bond_order": 0.45, "charge": -0.8, "hydrogen_bonds_accepted": 0, "angle_from_the_leaving_atom": 87}, {"atoms": "Ga6–F10", "group": "F", "length_ang": 2.791, "bond_order": 0.1, "charge": -0.76, "hydrogen_bonds_accepted": 3, "angle_from_the_leaving_atom": 92}, {"atoms": "Ga6–O12", "group": "OH", "length_ang": 1.882, "bond_order": 0.65, "charge": -0.96, "hydrogen_bonds_accepted": 0, "angle_from_the_leaving_atom": 105}]}], "net_reaction": {"about": "That bond's reaction with the neutral reagent, between separate molecules in the continuum with no explicit water, each at 1 mol/L but for water, which is pure. The form of [NH2][Ga]([NH2])(<-[NH3])[NH][Ga]([NH2])([NH2])<-[NH3] that is used has NH₂(Ga) and NH₂(Ga)(Ga) in place of the named form's NH(Ga)(Ga) and NH₃(Ga), since none was found that is clearly lower by ωB97M-V. Against eight measured equilibria, ωB97M-V's net reactions are 28 kJ/mol (109%) too favourable for the four in which HF replaces a borate's OH, and 6 (47%) off on average for the rest. Against the NBS tables (Wagman et al., J. Phys. Chem. Ref. Data 11, Suppl. 2, 1982), ωB97M-V in SMD hydrates a lone HF 14 kJ/mol (43%) too weakly, and a water 4 kJ/mol (16%) too strongly, which by itself makes the side with HF too high.", "smiles": "F + [NH2][Ga]([NH2])(<-[NH3])[NH][Ga]([NH2])([NH2])<-[NH3] >> [NH2][Ga]([NH2])(<-[NH3])[F] + [NH2][Ga]([NH2])([NH2])<-[NH3]", "free_energy_at_25_C_kJ_per_mol": {"ωB97M-V": -75.5, "PBE0-D3(BJ)": -66.3, "r²SCAN-D4": -74.8, "LC-ωPBE-D3(BJ)": -71.4, "CCSD(T)": -70.9, "ωB97M-V in C-PCM": -75.9}, "energy_without_thermal_terms_by_ωB97M-V_kJ_per_mol": -58.2}, "starts_in_the_search": 11582, "series": ["M(NH₂)₂(NH₃)–NHM(NH₂)₂(NH₃), in which what changes is the element M", "Ga(NH₂)₂(NH₃)–NHGa(NH₂)₂(NH₃) with each etchant"], "structures_ang": {"the separate cluster": ["N -0.161 -0.317 2.131", "Ga 1.356 0.377 0.970", "N 2.250 1.634 2.063", "N 2.482 -0.976 0.293", "N 0.289 1.063 -0.552", "Ga -1.104 -0.183 -1.338", "N -1.693 0.752 -2.899", "N -2.256 -0.452 0.192", "N -0.388 -1.879 -1.825", "H -0.402 0.331 2.886", "H 0.068 -1.213 2.569", "H 3.050 2.081 1.611", "H 1.652 2.385 2.413", "H 3.032 -1.467 1.000", "H -2.838 -1.287 0.097", "H 2.002 -1.683 -0.264", "H 0.930 1.347 -1.298", "H -2.052 1.689 -2.703", "H -2.434 0.265 -3.408", "H -2.904 0.325 0.345", "H -1.021 -0.449 1.523", "H -0.051 -2.433 -1.036", "H 0.375 -1.839 -2.503", "H -0.183 1.927 -0.266"], "the reactants' complex": ["N 0.363 -1.583 -1.206", "Ga -1.313 -0.389 -0.774", "N -0.839 0.774 -2.527", "N -3.000 0.989 -0.510", "N -0.152 0.964 0.329", "Ga 1.416 0.357 1.381", "N 2.723 1.031 -0.199", "N 2.041 -1.446 1.227", "N -0.024 -0.262 2.919", "F 1.879 0.223 -2.730", "O -2.497 -1.480 -1.903", "O 2.202 1.666 2.510", "O -1.741 -1.338 0.893", "H 0.991 -1.082 -1.860", "H 0.920 -1.776 -0.351", "H -1.347 0.430 -3.344", "H 0.179 0.678 -2.720", "H -3.706 0.831 -1.232", "H -2.751 1.981 -0.544", "H -3.456 0.828 0.391", "H -0.802 1.407 0.982", "H 2.768 2.052 -0.216", "H 3.681 0.704 -0.053", "H -1.051 1.770 -2.442", "H 1.933 -2.010 2.071", "H -0.473 0.511 3.415", "H 0.360 -0.890 3.628", "H -0.759 -0.768 2.393", "H 3.016 -1.531 0.935", "H 2.428 0.721 -1.150", "H -2.497 -2.390 -1.576", "H 1.836 1.618 3.403", "H 0.139 1.721 -0.292", "H -2.560 -1.840 0.786", "H 0.095 -2.472 -1.631"], "saddle 1": ["N 1.168 1.924 0.846", "Ga 0.492 1.221 -1.058", "N -0.169 0.385 -2.951", "N 2.546 0.685 -1.636", "N 0.410 -0.655 -0.182", "Ga -0.941 -1.350 1.182", "N -0.762 -3.260 0.885", "N 0.536 -1.020 2.751", "N -2.417 -0.892 -0.304", "F -1.243 1.018 1.885", "O 0.942 2.900 -1.969", "O -2.301 -1.365 2.560", "O -1.338 1.770 -0.682", "H 0.371 1.695 1.467", "H 1.331 2.932 0.877", "H 0.582 0.254 -3.633", "H -0.651 -0.513 -2.864", "H 2.627 -0.256 -2.029", "H 2.892 1.338 -2.343", "H 0.186 3.494 -1.866", "H 0.345 -1.337 -0.943", "H 0.188 -3.538 0.628", "H -0.995 -3.809 1.715", "H 1.521 -1.081 2.484", "H 0.359 -0.072 3.091", "H -2.243 0.073 -0.630", "H -3.376 -0.958 0.039", "H -2.335 -1.519 -1.107", "H 0.390 -1.663 3.531", "H -1.445 1.617 0.283", "H 3.196 0.729 -0.848", "H -2.371 -0.419 2.764", "H 1.338 -0.829 0.212", "H -0.836 1.036 -3.371", "H 2.005 1.468 1.214"], "intermediate 1": ["N -2.095 -2.140 2.479", "Ga -0.597 -1.586 0.967", "N -0.185 0.084 2.232", "N -2.140 -0.393 0.090", "N 0.632 -0.931 -0.532", "Ga 1.167 1.030 -0.896", "N 2.047 2.958 -1.612", "N -0.541 1.928 -0.448", "N 0.445 0.802 -2.975", "F 2.885 0.340 -1.622", "O 0.815 -2.495 2.007", "O 2.005 1.323 0.870", "O -1.207 -3.221 0.038", "H -2.541 -1.348 2.947", "H -1.664 -2.713 3.208", "H -0.940 0.768 2.302", "H 0.650 0.575 1.853", "H -2.483 -0.819 -0.773", "H -2.957 -0.209 0.675", "H 0.913 -3.389 1.651", "H 1.519 -1.427 -0.423", "H 1.486 3.459 -2.305", "H 2.968 2.793 -2.023", "H 0.034 -0.223 3.182", "H -0.816 2.587 -1.179", "H -0.482 0.372 -3.008", "H 1.078 0.198 -3.502", "H 0.377 1.683 -3.490", "H -0.445 2.497 0.397", "H 2.177 3.592 -0.821", "H -1.683 0.527 -0.153", "H 2.801 0.778 0.923", "H 0.247 -1.308 -1.402", "H -2.841 -2.701 2.061", "H -0.629 -3.391 -0.719"], "saddle 2": ["N -1.068 -3.063 1.693", "Ga -0.891 -1.335 0.339", "N -0.164 -0.258 2.052", "N -2.970 -0.937 1.231", "N -0.975 0.337 -0.702", "Ga 1.783 1.516 -0.718", "N 1.020 2.178 0.919", "N 0.604 2.786 -1.986", "N 1.580 0.030 -2.111", "F 2.797 0.137 0.291", "O 0.938 -1.942 -0.081", "O 3.365 2.420 -1.295", "O -1.717 -2.557 -0.976", "H -0.242 -3.655 1.588", "H -1.880 -3.639 1.461", "H -0.875 -0.042 2.753", "H 0.236 0.648 1.708", "H -3.668 -1.445 0.685", "H -3.110 -1.201 2.209", "H 0.585 3.758 -1.670", "H -1.559 0.227 -1.535", "H 0.413 2.987 0.776", "H 1.763 2.488 1.550", "H 0.583 -0.760 2.537", "H -0.353 2.426 -1.952", "H 1.277 -0.812 -1.588", "H 2.464 -0.177 -2.582", "H 0.876 0.224 -2.824", "H 0.901 2.792 -2.965", "H 1.601 -1.305 0.244", "H -3.202 0.055 1.155", "H 4.132 2.003 -0.879", "H -1.422 1.080 -0.161", "H -1.142 -2.824 2.684", "H -1.681 -2.141 -1.848"], "the products' complex": ["N -0.584 2.194 -0.470", "Ga -0.137 1.168 -2.038", "N -0.398 -0.735 -2.076", "N 1.893 0.944 -1.351", "N -2.264 1.392 -2.827", "Ga 0.482 -1.068 2.134", "N -1.133 -1.081 0.765", "N 0.497 1.038 2.016", "N 0.537 -3.214 1.881", "F 1.771 -1.046 0.641", "O 0.524 2.096 -3.570", "O -0.859 -1.156 3.551", "O 1.952 -1.119 3.422", "H -0.012 3.040 -0.412", "H -1.553 2.517 -0.455", "H -1.080 -1.055 -2.763", "H 2.527 0.626 -2.088", "H 1.917 0.241 -0.591", "H 2.281 1.815 -0.984", "H -0.197 2.390 -4.144", "H -2.412 0.934 -3.729", "H -0.863 -1.022 -0.245", "H -1.751 -0.287 0.949", "H 0.015 1.454 2.815", "H 0.059 1.425 1.145", "H -0.233 -3.686 2.362", "H 1.406 -3.591 2.266", "H 0.499 -3.496 0.898", "H 1.461 1.379 2.046", "H -1.707 -1.919 0.882", "H 0.458 -1.266 -2.243", "H -0.407 -1.169 4.405", "H -2.541 2.370 -2.943", "H -2.931 0.975 -2.173", "H 2.781 -1.087 2.924"], "saddle 3": ["N -2.911 1.274 0.493", "Ga -1.657 -0.041 1.090", "N -0.379 1.041 2.215", "N -2.028 -1.581 2.140", "N -0.636 -0.602 -0.484", "Ga 1.324 0.028 -0.857", "N 1.629 -1.795 -2.002", "N 2.066 -0.912 0.772", "N 0.602 0.899 -2.704", "F 3.097 0.562 -1.491", "O -1.196 2.974 -0.898", "O 1.067 1.787 0.002", "O 0.702 -2.769 1.798", "H -3.422 1.712 1.263", "H -3.621 0.876 -0.126", "H 0.295 1.474 1.541", "H -0.843 1.785 2.741", "H -2.383 -1.359 3.073", "H -2.718 -2.202 1.712", "H -1.871 2.410 -0.417", "H -0.591 -1.624 -0.455", "H 1.649 -2.625 -1.403", "H 0.921 -1.967 -2.720", "H 0.147 0.473 2.883", "H 2.973 -1.325 0.542", "H -0.107 1.608 -2.492", "H 0.192 0.249 -3.379", "H 1.376 1.372 -3.173", "H 2.269 -0.224 1.501", "H 2.533 -1.748 -2.478", "H -0.330 2.609 -0.576", "H 1.899 2.278 -0.053", "H -1.203 -0.387 -1.309", "H 1.355 -1.830 1.286", "H -0.201 -2.421 1.963"], "intermediate 2": ["N -0.448 -0.600 -2.896", "Ga 0.439 -1.542 -1.119", "N 1.204 -2.426 0.682", "N 2.128 -0.741 -1.537", "N -0.902 -0.526 -0.060", "Ga -0.602 1.482 0.367", "N 1.470 1.298 0.504", "N -0.702 1.050 2.454", "N -2.747 1.778 0.464", "F -0.462 3.370 0.853", "O 1.640 -0.497 2.723", "O -0.588 1.918 -1.536", "O -0.104 -3.275 -1.673", "H 0.120 -0.689 -3.741", "H -0.521 0.403 -2.654", "H 0.539 -3.106 1.059", "H 2.066 -2.944 0.497", "H 2.281 -0.557 -2.528", "H 2.937 -1.267 -1.203", "H 2.165 -0.718 3.505", "H -1.791 -0.577 -0.563", "H 1.922 2.213 0.528", "H 1.737 0.773 1.357", "H -0.667 1.917 2.994", "H -1.549 0.554 2.739", "H -2.950 2.672 0.918", "H -3.257 1.055 0.978", "H -3.151 1.820 -0.474", "H 0.122 0.465 2.726", "H -0.511 -3.248 -2.550", "H 1.843 0.760 -0.303", "H -0.608 2.878 -1.644", "H -1.076 -1.021 0.817", "H 1.408 -1.738 1.447", "H -1.386 -0.932 -3.129"], "saddle 4": ["N -0.557 0.051 2.800", "Ga -1.497 -0.904 1.013", "N -2.333 0.790 0.633", "N -2.306 -1.722 -0.833", "N 0.301 -1.392 0.496", "Ga 1.567 1.357 -0.407", "N -0.263 1.512 -1.223", "N 2.094 0.050 -1.964", "N 2.710 0.235 0.856", "F 0.856 2.129 1.221", "O -0.446 -0.773 -2.854", "O 2.613 2.789 -1.017", "O -2.462 -2.186 2.042", "H -1.204 0.427 3.497", "H 0.100 -0.554 3.296", "H -2.492 1.375 1.454", "H -3.230 0.707 0.152", "H -2.282 -2.744 -0.833", "H -3.275 -1.452 -1.019", "H -0.632 -0.790 -3.803", "H 0.677 -2.029 1.203", "H -0.364 2.428 -1.666", "H -1.034 1.404 -0.515", "H 2.599 0.555 -2.697", "H 2.688 -0.735 -1.688", "H 2.862 0.684 1.761", "H 3.610 -0.081 0.489", "H 2.082 -0.578 0.980", "H 1.219 -0.345 -2.395", "H -0.420 0.773 -1.948", "H -1.723 -1.398 -1.635", "H 2.541 3.542 -0.414", "H 0.335 -1.915 -0.380", "H -0.019 0.838 2.411", "H -2.316 -2.047 2.987"], "saddle 5": ["N 1.953 1.701 0.892", "Ga 1.017 1.226 -1.043", "N 0.013 0.788 -2.908", "N 2.523 1.941 -1.958", "N 0.799 -0.667 -0.410", "Ga -0.630 -1.146 0.957", "N 0.784 -1.091 2.503", "N -2.002 -0.817 2.497", "N -2.008 -0.369 -0.355", "F -0.544 1.415 2.064", "O -1.204 -1.752 -2.600", "O -0.838 -3.009 0.787", "O -0.493 2.240 -0.514", "H 2.356 2.640 0.907", "H 2.684 1.055 1.195", "H -0.682 1.510 -3.110", "H 0.653 0.768 -3.705", "H 3.400 1.937 -1.437", "H 2.711 1.560 -2.885", "H -1.762 -2.031 -3.339", "H 0.554 -1.244 -1.222", "H 0.714 -0.159 2.924", "H 0.596 -1.784 3.232", "H -1.831 0.179 2.700", "H -2.981 -0.943 2.231", "H -1.810 0.630 -0.510", "H -2.987 -0.464 -0.079", "H -1.860 -0.879 -1.268", "H -1.844 -1.360 3.350", "H -0.594 2.101 0.454", "H 1.753 -1.228 2.202", "H -0.837 -3.265 -0.146", "H 1.706 -1.018 -0.094", "H -0.484 -0.134 -2.886", "H 1.176 1.670 1.572"]}, "run_times": ["search by a learned potential (OrbMol-v2) plus a model of solvation (35 atoms): 1,175 s on 32 vCPUs (AMD EPYC).", "convergence of saddles, with the descents to their ends, by B3LYP-D4 in C-PCM water, in PySCF, 10 runs (35 atoms): 737 to 1,498 s each on 16 vCPUs (AMD EPYC, Intel Xeon).", "relaxation of the lowest candidates by B3LYP-D4 in C-PCM water, in PySCF, 8 runs (35 atoms): 516 to 1,113 s each on 16 vCPUs (AMD EPYC, Intel Xeon).", "search by a learned potential (OrbMol-v2) plus a model of solvation, 9 runs (11 to 35 atoms): 23 to 2,228 s each on 16 vCPUs (AMD EPYC, Intel Xeon).", "vibrations by B3LYP-D4 in C-PCM water, in PySCF, 10 runs (35 atoms): 1,355 to 1,940 s each on 32 vCPUs (AMD EPYC, Intel Xeon).", "def2-TZVPD single points in PySCF, in four functionals in SMD water, and in ωB97M-V also in C-PCM and a vacuum, 18 runs (35 atoms): 964 to 1,562 s each on 8 vCPUs (AMD EPYC, Intel Xeon).", "relaxation of the lowest candidates by B3LYP-D4 in C-PCM water, in PySCF, 2 runs (24 atoms): 410 to 470 s each on 8 vCPUs (AMD EPYC, Intel Xeon).", "vibrations by B3LYP-D4 in C-PCM water, in PySCF, 2 runs (24 atoms): 735 to 907 s each on 16 vCPUs (AMD EPYC).", "def2-TZVPD single points in PySCF, in four functionals in SMD water, and in ωB97M-V also in C-PCM and a vacuum, 7 runs (2 to 24 atoms): 11 to 641 s each on 4 vCPUs (AMD EPYC, Intel Xeon).", "relaxation of the lowest candidates by B3LYP-D4 in C-PCM water, in PySCF, 8 runs (2 to 14 atoms): 12 to 138 s each on 4 vCPUs (AMD EPYC, Intel Xeon).", "vibrations by B3LYP-D4 in C-PCM water, in PySCF, 5 runs (2 to 14 atoms): 7 to 342 s each on 4 vCPUs (AMD EPYC, Intel Xeon).", "search by a learned potential (OrbMol-v2) plus a model of solvation (2 atoms): 11 s on 4 vCPUs (AMD EPYC)."]}